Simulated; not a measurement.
{"formula": "SmCuS2", "space_group": "P2_1/c", "property": "surface energy and band edges", "of": {"face": "(0 1 0)", "termination": "Sm, with S at 0.46 Å beneath it as cut"}, "method": {"name": "r²SCAN on a slab, with HSE06 for the band edges that are marked so", "program": "our DFT code", "known_error": "In our tests on ten faces, ionisation energies were on average 0.4 eV off in HSE06 and 0.8 in r²SCAN, and up to 1.1 and 1.7 too low (MgO), and seven faces' affinities 0.3 and 0.4 eV off on average, and up to 0.9 and 1.2; the surface energy is untested."}, "notes": ["The band edges leave out the 4f levels of Sm, which may really lie in the gap and set the ionisation energy or the affinity.", "The slab is bare and stoichiometric. A learned potential (PET-OMat) chose its cut and starting positions, from which r²SCAN relaxed it, with its middle held. A reconstruction may have been missed.", "The remaining notes are on the crystal's structure and ground state.", "Sm is calculated as trivalent, with its 4f electrons held in the core, so their moment and levels are left out. Its PAW file is pslibrary's, regenerated with an added f projector that was set by agreement with VASP.", "Sm's empty 4f level may really lie below the conduction band, and narrow the gap.", "r²SCAN puts Cu's and Ag's filled d levels too high, so such a compound's gap is typically 0.6 to 1.1 eV too narrow, and can close."], "caution": "The crystal's structure or ground state is in some doubt; see the notes after the results.", "values": {"surface_energy_J_per_m2": 0.95, "ionisation_energy_eV": 3.47, "electron_affinity_eV": 2.06, "ionisation_energy_hse06_eV": 3.91, "electron_affinity_hse06_eV": 1.8, "gap_at_face_eV": 1.41, "tensile_surface_stress_averaged_over_directions_N_per_m": -0.9, "outer_atoms_move_out_from_slab_middle_A": {"Sm": -0.47}}, "structure": {"cell": {"a": 6.456, "b": 7.105, "c": 6.804, "beta": 97.62}, "sites": [["Sm", "4e", 0.1919, 0.0504, 0.3015], ["Cu", "4e", 0.4209, 0.6586, 0.4462], ["S", "4e", 0.0818, 0.726, 0.498], ["S", "4e", 0.4118, 0.1151, 0.7221]], "relaxed_in": "r²SCAN", "starting_structure": "a measured one from the Crystallography Open Database", "slab": {"atoms": 48, "thickness_A": 21.3, "surface_cell": {"a": 6.46, "b": 6.8, "gamma": 97.6}}}, "ground_state": {"method": "r²SCAN", "program": "our DFT code", "energy_above_hull_meV_per_atom": 0, "magnetic_order_without_4f_moments": "none"}, "notes_on_the_results": {"notes": ["The cut breaks 13.8 Sm–S (2.80 to 2.87 Å) and 4.6 Cu–S (2.47 Å) bonds per nm², besides 9.2 Sm–Cu (3.24 to 3.34 Å) and 2.3 Cu–Cu (2.54 Å) contacts, for the two new faces together.", "The remaining notes are on the crystal's structure and ground state.", "Learned potentials relaxed some other structures of this formula and put them higher, and DFT didn't calculate them, so one may still be lower."]}, "run_times": {"this_property": ["The learned potential PET-OMat, first guess at the structure, which DFT may not use (16 atoms): 10 s on 4 vCPUs (AMD EPYC).", "The learned potential PET-OMat, screening and relaxations of candidate slabs, 3 runs (at most 128 atoms): from 70 s (1 face) to 8.4 min (14 faces) on 16 vCPUs, summing to 11 min.", "Our DFT code, r²SCAN relaxation in a fixed cell, 6 runs (cell with vacuum): from 22 s (32 atoms, 9 k-points, 6 steps) to 93 s (96 atoms, 6 k-points, 6 steps) on 16 vCPUs, summing to 4.6 min.", "Our DFT code, r²SCAN single point, 7 runs: from 10 s (16 atoms, 54 k-points) to 70 s (64 atoms, 6 k-points, cell with vacuum) on 4 vCPUs (AMD EPYC), summing to 3.3 min.", "Our DFT code, r²SCAN single point, 5 runs (cell with vacuum): from 16 s (32 atoms, 12 k-points) to 48 s (96 atoms, 6 k-points) on 16 vCPUs (AMD EPYC), summing to 2.0 min.", "Our DFT code, r²SCAN single point with band energies, 3 runs (cell with vacuum): from 38 s (48 atoms, 12 k-points, bands at 20 k-points) to 2.0 min (96 atoms, 6 k-points, bands at 14 k-points) on 16 vCPUs (AMD EPYC), summing to 3.4 min.", "Our DFT code, r²SCAN single point with band energies, 2 runs (16 atoms, bands at 1 k-point): 11 s (24 k-points) and 15 s (54 k-points) on 4 vCPUs (AMD EPYC).", "Our DFT code, HSE06 single point with band energies (16 atoms, 54 k-points, bands at 1 k-point): 2.7 min on 16 vCPUs (AMD EPYC).", "Our DFT code, HSE06 single point (64 atoms, 2 k-points, cell with vacuum): 34 min on 32 vCPUs (AMD EPYC).", "Our DFT code, HSE06 single point, 2 runs (32 atoms, 4 k-points, cell with vacuum): 7.0 to 13 min each on 16 vCPUs (AMD EPYC).", "Together these used 30 vCPU-hours.", "These runs were for 3 cuts of its faces together."]}}